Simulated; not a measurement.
{"formula": "CaBiO2F", "space_group": "P2_1/m", "property": "band gap", "method": {"name": "HSE06, without phonons or spin–orbit coupling, but for the values that name the coupling", "program": "dft", "known_error": "In our tests on 150 semiconductors to which it gave 1 to 4 eV, HSE06 missed the measured gap by 0.3 eV on average, and was up to about 1 eV too narrow in ionic ones."}, "notes": ["HSE06's band edges were sought on its k-mesh, at points where the ground state's bands lie at or near their edges, and where its own levels pointed to a narrower gap. So a place that symmetry doesn't fix is usually taken from those bands, and is only rough.", "The change that spin–orbit coupling makes to the gap is from HSE06 made self-consistent with it.", "In our tests on 16 gaps under 4 eV, HSE06 with the coupling was 0.2 eV narrower than measured on average, and it can be 1 eV narrower in an ionic crystal.", "Coordinates of k are in the reciprocal axes of the conventional cell."], "values": {"band_gap_eV": 3.51, "gap_type": "indirect", "valence_top_at": "Γ", "conduction_bottom_at": "near k = (0.5, 0.38, −0.47)", "least_direct_gap_eV": 4.06, "least_direct_gap_at": "Γ", "band_gap_with_spin_orbit_eV": 3.4, "least_direct_gap_with_spin_orbit_eV": 3.9}, "structure": {"cell": {"a": 6.124, "b": 3.955, "c": 7.905, "beta": 118.42}, "sites": [["Ca", "2e", 0.2131, 0.25, 0.4583], ["Bi", "2e", 0.2148, 0.25, 0.9563], ["O", "2e", 0.9637, 0.25, 0.0864], ["O", "2e", 1.0362, 0.25, 0.6611], ["F", "2e", 0.5271, 0.25, 0.3781]], "relaxed_in": "r²SCAN", "starting_structure": "a calculated one from the Open Quantum Materials Database"}, "ground_state": {"method": "r²SCAN", "program": "dft", "energy_above_hull_meV_per_atom": 51, "band_gap_eV": 2.97, "band_gap_with_spin_orbit_eV": 2.84, "magnetic_order": "none"}, "run_times": {"this_property": ["HSE06 single point with band energies, 2 runs (10 atoms): 16 s (30 k-points, bands at 3 k-points) and 23 s (48 k-points, bands at 7 k-points) on 16 vCPUs (AMD EPYC).", "HSE06+SOC single point with band energies (10 atoms, 30 k-points, bands at 3 k-points): 77 s on 16 vCPUs (AMD EPYC).", "Together these used 31 vCPU-minutes."]}}